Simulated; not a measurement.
{"formula": "CuMn2O6", "space_group": "P-31m", "property": "band gap and magnetic moments under pressure", "method": {"name": "r²SCAN+U+rVV10 (U = 1.7 eV on Mn), from cells of slightly less and more volume with the shape and atoms relaxed, at 0 K", "program": "dft", "known_error": "In our tests of r²SCAN on nine mostly stiff crystals without moments, the gap's dE/d ln V was on average 1.0 eV from the measured one and its dE/dP 7 meV per GPa, though a soft crystal's error per GPa can be many times that, and those tests say nothing of a magnet's slopes."}, "notes": ["Its molecules, chains or layers are only weakly bound to one another, so the modulus, and any slope per GPa, is rough.", "The remaining notes are on the crystal's structure and ground state.", "r²SCAN binds monovalent Cu in oxides too weakly against divalent Cu and the metal, by about 0.1 eV for each Cu atom in our test against measurement. So it makes Cu₂O unstable against CuO and Cu, though the real one is stable.", "r²SCAN+U+rVV10 can choose the wrong magnetic order, or give one to a crystal that really has none."], "caution": "The crystal's structure or ground state is in some doubt; see the notes after the results.", "structure": {"cell": {"a": 4.952, "c": 4.376}, "sites": [["Cu", "1a", 0, 0, 0], ["Mn", "2c", "1/3", "2/3", 0], ["O", "6k", 0.3371, 0, 0.2177]], "relaxed_in": "r²SCAN+U+rVV10 (U = 1.7 eV on Mn)", "starting_structure": "a calculated one from the Alexandria database"}, "values": {"gap_slope_with_pressure_meV_per_GPa": -38.5, "gap_slope_with_log_volume_eV": 1.59, "least_direct_gap_slope_with_log_volume_eV": 1.62, "log_moment_slope_with_log_volume": 0.12, "hydrostatic_bulk_modulus_GPa": 41.3}, "ground_state": {"method": "r²SCAN+U+rVV10", "program": "dft", "energy_above_hull_meV_per_atom": 179, "band_gap_eV": 0.28, "magnetic_order": "antiferromagnetic", "kind_of_order_is_decided_in_this_method": false}, "notes_on_the_results": {"notes": ["With 1% less and more volume (steps of 0.01 in ln V), and the shape and atoms relaxed, in the same magnetic order, the pressure changes by +0.44 and −0.39 GPa, which is a bulk modulus of 41.3 GPa. Each 1% of volume changes a by 0.05% and c by 0.89%.", "The r²SCAN+U+rVV10 gap changes by −16 meV when squeezed and by +16 meV when stretched, so dE/d ln V is 1.59 eV and dE/dP is −38.5 meV per GPa.", "The least direct gap changes by −17 meV when squeezed and by +16 meV when stretched, so its dE/d ln V is 1.62 eV and its dE/dP is −39.2 meV per GPa.", "The integral of the spin density's size, which is 0.82 μB per atom, changes by −0.12% when squeezed and by +0.12% when stretched, so d ln m/d ln V is 0.12.", "The remaining notes are on the crystal's structure and ground state.", "The magnetic order is undecided, since the states that were compared may fill their orbitals differently.", "In its magnetic order, a distortion strains the crystal by up to 1.0% and shifts atoms by up to 0.05 Å, which is averaged out in the structure that is given.", "The crystal has moments on Cu, which has no U, and in our tests on such compounds so narrow a gap in r²SCAN+U+rVV10 was typically a seventh of HSE06's."]}, "run_times": {"this_property": ["r²SCAN+U+rVV10 relaxation in a fixed cell, 7 runs (18 atoms, 224 k-points, spin-polarised): from 15 s (1 step) to 1.9 min (5 steps) on 16 vCPUs (Intel Xeon), summing to 6.9 min.", "r²SCAN+U+rVV10 single point with band energies, 3 runs (18 atoms, 224 k-points, bands at 209 k-points, spin-polarised): 33 to 53 s each on 16 vCPUs (Intel Xeon), summing to 2.1 min.", "Together these used 2.4 vCPU-hours."]}}